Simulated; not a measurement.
{"formula": "Mg6CuZn", "space_group": "I4/mmm", "property": "relaxed structure and formation energy", "method": {"name": "r²SCAN", "program": "dft", "known_error": "On alloys and other crystals with few anions or none in our tests, it missed measured formation enthalpies by 0.05 eV per atom and volumes by 1.5% on average. Its competing phases and elements may have used any of our builds. Put on one zero, their energies agreed within 0.13 meV per atom in nine of ten, but about one magnetic run in fifty ended in another state."}, "notes": ["A learned potential took the relaxation's first steps, and DFT finished it. No distortion of lower symmetry was looked for, except any that an order of spins or orbitals brings, so the crystal may be unstable against one.", "The hull is built from a list of measured and predicted phases of these elements, in the same method. Most of those were relaxed by a learned potential and then loosely by DFT, which in a few left the potential's cell as it was.", "In our tests the cohesive energies of 22 transition metals missed by 0.4 eV per atom on average, and a compound carries its elements' errors in proportion.", "The states at the Fermi level are averaged over about 0.1 eV.", "A label such as Mg1 counts that element's sites, in the structure's order.", "The formation energy is relative to hcp Mg, fcc Cu and hcp Zn."], "structure": {"cell": {"a": 4.522, "c": 15.166}, "sites": [["Mg", "4e", 0, 0, 0.2493], ["Mg", "8g", 0, 0.5, 0.1045], ["Cu", "2a", 0, 0, 0], ["Zn", "2b", 0, 0, 0.5]], "relaxed_in": "r²SCAN", "before_relaxation": {"source": "a calculated one from the Alexandria database", "space_group": "I4/mmm", "cell": {"a": 4.516, "c": 15.539}, "sites": [["Mg", "4e", 0, 0, 0.2499], ["Mg", "8g", 0, 0.5, 0.105], ["Cu", "2a", 0, 0, 0], ["Zn", "2b", 0, 0, 0.5]]}}, "values": {"formation_energy_eV_per_atom": -0.022, "energy_above_hull_meV_per_atom": 56, "cohesive_energy_eV_per_atom": 1.98, "band_gap_eV": 0.0, "states_at_fermi_level_per_eV_per_atom": 0.36, "unenhanced_sommerfeld_coefficient_mJ_per_K2_per_mol_of_atoms": 0.85, "density_g_per_cm3": 2.94, "volume_Å3_per_atom": 19.38, "magnetic_order": "none", "dimensions_of_bonding": 3, "is_polar": false, "nearest_neighbours_Å": {"Mg–Cu": 2.76, "Mg–Zn": 2.76, "Mg–Mg": 3.15}, "neighbours": {"Mg1": "12 Mg (4 at 3.15, 4 at 3.17 and 4 at 3.20 Å) [cuboctahedron]", "Mg2": "2 Cu at 2.76 Å, 2 Zn at 2.76 Å and 9 Mg (2 at 3.15, 3 at 3.17 and 4 at 3.20 Å)", "Cu": "8 Mg at 2.76 Å and 4 Zn at 3.20 Å [distorted cuboctahedron]", "Zn": "8 Mg at 2.76 Å and 4 Cu at 3.20 Å [distorted cuboctahedron]"}, "lowest_mixture_of_other_formulas": [{"formula": "Mg", "share_of_atoms": 0.625}, {"formula": "MgCuZn", "space_group": "Imma", "share_of_atoms": 0.375, "formation_energy_eV_per_atom": -0.208, "structure_is_from": "the Materials Project"}], "energy_above_that_mixture_meV_per_atom": 56}, "notes_on_the_results": {"notes": ["Another structure of this formula, one from the Materials Project in space group Amm2, lies 57 meV per atom above the crystal.", "No lower state came from starting with parallel or opposed spins."]}, "run_times": {"relaxation_and_ground_state": ["The learned potential PET-MAD, first guess at the structure, which DFT may not use (8 atoms): 12 s on 4 vCPUs (AMD EPYC).", "r²SCAN single point, 10 runs: from 7 s (8 atoms, 256 k-points, light settings) to 27 s (16 atoms, 128 k-points, spin-polarised, light settings) on 4 vCPUs (AMD EPYC), summing to 2.2 min.", "r²SCAN single point, 2 runs (16 atoms, spin-polarised, light settings): 8 s (128 k-points) and 12 s (144 k-points) on 16 vCPUs.", "r²SCAN relaxation (8 atoms, 243 k-points, 5 steps): 13 s on 4 vCPUs (AMD EPYC).", "r²SCAN relaxation (8 atoms, 576 k-points, 4 steps): 11 s on 16 vCPUs (AMD EPYC).", "r²SCAN single point with band energies (8 atoms, 288 k-points, bands at 172 k-points): 6 s on 16 vCPUs (AMD EPYC).", "Together these used 21 vCPU-minutes."]}}